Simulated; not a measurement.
{"material": "amorphous Si₈₀C₂₀ at 2.241 g/cm³", "family": "covalent amorphous films", "design": {"base": "Si", "second": "C", "second_percent": 20, "third": null, "third_percent": 0, "fourth": null, "fourth_percent": 0, "packing": 93}, "nominal_atomic_percent": {"C": 20.0, "Si": 80.0}, "method": "One cell of this glass, which learned potentials quenched from the melt and DFT then relaxed. One cell's values scatter about the glass's. Springs hindered gas molecules from forming while it was hot, and where there is Si they also hinder any O from bonding to C or H. The density is an input. So fast a quench leaves far more dangling bonds than a real film has, and the composition may really crystallise or unmix. VASP then calculated the cells in r²SCAN+rVV10 at one k-point, without spin. A cell counts as relaxed if no force is over 0.15 eV/Å. A learned potential proposes how the ions follow a strain or a field, and directions in which it slides are pinned. That can leave one cell's modulus a fifth too high. The moduli are Voigt's averages, an upper bound. Neighbours are counted within 0.4 Å of the sum of their covalent radii but not across four-membered rings, and their means are over the atoms other than hydrogen. The mean bond length averages each kind of bond's median, and leaves out bonds to hydrogen. The formation energy is from the elements' crystals and molecules, whose runs had their own cutoff and k-meshes, with no correction. The electrons' responses are plain r²SCAN's. The spectrum is of independent electrons on a finer mesh, with the empty bands raised by HSE06's shift. The index is at 633 nm, from ε∞ in a finite field, with that spectrum's dispersion. A defect's absorption can pull a cell's index below √ε∞.", "check_against_measurements": {"summary": "Against measurements on deposited films, at their measured densities, this method's mean error, and its root-mean-square error in a change, were: Young's modulus 15% high and 31% (9 cases, and 4 with no value); index 31% high and 76% (10 cases, and 7 with no value); dielectric constant κ 4% low and 23% (13 cases, and 1 with no value). Over amorphous materials of all sorts, they were 1% high and 2% for 50 bond lengths, and 1% high and 13% for 53 coordination numbers. The index did no better than predicting no change. No formation energy or thermal conductivity was compared.", "properties": {"Young's modulus": {"bar": "missed, with an error in a change of 31%, against a bar of 22% and 143% for predicting no change", "least_change_taken_as_resolved": "37%"}, "dielectric constant κ": {"bar": "missed, with an error in a change of 23%, against a bar of 15% and 40% for predicting no change", "least_change_taken_as_resolved": "27%"}, "mean bond length": {"bar": "missed, with an error in a change of 2.7% among films, against a bar of 2% and 22% for predicting no change", "least_change_taken_as_resolved": "4%"}, "mean coordination number": {"bar": "missed, with an error in a change of 13% (15% among films), against a bar of 10% and 69% for predicting no change", "least_change_taken_as_resolved": "17%"}}, "failed": {"refractive index": "an error in a change of 76%, against a bar of 3.5% and 18% for predicting no change"}}, "atoms_in_the_cell": {"C": 20, "Si": 80}, "density_g_per_cm3": 2.241, "youngs_modulus_gpa": 112.311, "mean_coordination": 3.88, "mean_bond_length_angstrom": 2.22, "formation_energy_ev_per_atom": 0.295, "pressure_gpa": -6.2, "bulk_modulus_gpa": 56.492, "shear_modulus_gpa": 48.051, "failures": [], "structure_from_the_learned_potential": {"cubic_cell_side_angstrom": 12.26, "positions_angstrom": {"C": [[2.594, 3.769, 11.534], [3.58, 3.807, 8.537], [3.583, 6.367, 10.244], [11.747, 3.111, 4.116], [7.126, 4.662, 12.082], [6.759, 5.21, 2.834], [1.746, 8.745, 9.258], [9.976, 5.885, 12.069], [1.513, 3.666, 6.291], [11.727, 3.244, 12.042], [10.641, 5.871, 8.902], [1.364, 6.21, 8.158], [9.422, 3.413, 10.128], [12.108, 5.332, 1.891], [0.613, 5.921, 11.057], [10.611, 3.052, 7.057], [0.463, 3.493, 9.167], [11.568, 5.847, 5.867], [6.228, 2.354, 1.912], [9.341, 3.543, 1.908]], "Si": [[11.939, 3.864, 5.867], [7.625, 8.309, 11.429], [11.178, 0.558, 9.699], [4.421, 5.815, 5.497], [6.394, 6.479, 12.22], [2.414, 7.75, 7.667], [8.055, 5.339, 5.937], [4.868, 4.899, 7.616], [2.615, 0.578, 10.086], [5.524, 11.547, 5.416], [6.027, 11.792, 0.602], [4.503, 10.467, 1.936], [10.325, 2.195, 11.283], [5.749, 9.24, 5.701], [3.005, 4.991, 0.774], [5.099, 10.492, 9.263], [0.827, 1.621, 8.865], [2.857, 10.138, 10.181], [6.049, 3.468, 11.023], [12.095, 7.106, 2.734], [0.754, 6.571, 4.828], [4.412, 6.954, 8.607], [7.776, 2.794, 9.336], [8.007, 8.414, 9.081], [0.59, 3.724, 2.69], [10.911, 11.806, 5.588], [3.915, 8.05, 4.889], [7.374, 3.953, 1.645], [6.442, 6.815, 2.222], [2.378, 4.808, 4.983], [9.912, 8.022, 3.166], [7.206, 4.689, 7.998], [0.784, 4.051, 10.932], [1.77, 6.84, 9.894], [8.582, 10.747, 9.385], [3.867, 4.421, 10.296], [7.897, 0.658, 8.148], [6.309, 4.818, 4.543], [1.016, 6.161, 0.609], [11.304, 8.801, 11.662], [3.914, 12.197, 3.747], [1.762, 4.369, 8.024], [0.12, 9.236, 8.319], [1.733, 8.576, 5.558], [7.626, 11.996, 4.259], [10.915, 10.461, 9.888], [5.59, 2.743, 5.45], [7.612, 1.491, 5.828], [0.893, 8.48, 0.941], [9.175, 10.213, 4.845], [8.758, 6.209, 9.017], [10.003, 3.793, 3.701], [10.387, 1.119, 7.467], [1.744, 0.219, 4.982], [11.931, 1.13, 4.006], [5.231, 1.797, 0.334], [1.933, 1.833, 6.691], [5.942, 8.634, 8.055], [8.694, 4.983, 11.055], [2.988, 3.839, 2.886], [3.743, 1.845, 8.232], [4.822, 2.219, 3.256], [9.533, 1.683, 1.295], [6.79, 10.505, 11.027], [9.978, 6.049, 4.738], [5.495, 0.159, 7.749], [2.739, 1.962, 12.1], [0.467, 2.086, 0.964], [11.437, 0.298, 1.833], [10.734, 4.539, 0.882], [3.131, 9.16, 0.257], [10.823, 3.937, 8.794], [4.109, 6.877, 11.979], [0.672, 10.609, 6.21], [11.161, 6.532, 10.707], [11.843, 6.661, 7.643], [9.106, 3.26, 5.848], [9.549, 7.671, 0.56], [7.397, 0.817, 2.061], [5.504, 8.693, 3.288]]}}, "structure_relaxed_by_dft": {"cubic_cell_side_angstrom": 12.26, "positions_angstrom": {"C": [[2.609, 3.79, 11.527], [3.577, 3.801, 8.525], [3.608, 6.362, 10.218], [11.757, 3.128, 4.131], [7.122, 4.67, 12.085], [6.753, 5.201, 2.846], [1.742, 8.736, 9.274], [9.999, 5.898, 12.097], [1.506, 3.666, 6.295], [11.765, 3.241, 12.063], [10.631, 5.866, 8.905], [1.351, 6.214, 8.161], [9.432, 3.42, 10.154], [12.114, 5.34, 1.915], [0.623, 5.911, 11.062], [10.593, 3.039, 7.063], [0.458, 3.496, 9.163], [11.547, 5.851, 5.873], [6.214, 2.35, 1.904], [9.343, 3.546, 1.91]], "Si": [[11.93, 3.868, 5.881], [7.618, 8.292, 11.392], [11.149, 0.56, 9.679], [4.4, 5.803, 5.438], [6.403, 6.485, 12.236], [2.404, 7.746, 7.673], [8.046, 5.349, 5.95], [4.854, 4.882, 7.577], [2.617, 0.609, 10.083], [5.51, 11.529, 5.381], [6.03, 11.792, 0.584], [4.51, 10.463, 1.933], [10.342, 2.199, 11.296], [5.798, 9.233, 5.693], [3.016, 5.013, 0.769], [5.098, 10.494, 9.256], [0.81, 1.618, 8.87], [2.867, 10.125, 10.185], [6.045, 3.468, 11.008], [12.049, 7.127, 2.743], [0.731, 6.586, 4.819], [4.412, 6.956, 8.564], [7.776, 2.798, 9.352], [8.014, 8.414, 9.05], [0.61, 3.766, 2.747], [10.873, 11.79, 5.562], [3.928, 8.062, 4.918], [7.372, 3.957, 1.646], [6.512, 6.832, 2.242], [2.338, 4.793, 4.966], [9.841, 8.013, 3.168], [7.195, 4.706, 8.011], [0.798, 4.052, 10.921], [1.773, 6.828, 9.898], [8.577, 10.734, 9.423], [3.881, 4.419, 10.279], [7.903, 0.633, 8.182], [6.314, 4.782, 4.557], [1.019, 6.165, 0.61], [11.315, 8.798, 11.661], [3.899, 12.183, 3.73], [1.753, 4.377, 8.026], [0.127, 9.266, 8.333], [1.732, 8.568, 5.573], [7.597, 12.002, 4.234], [10.93, 10.464, 9.905], [5.576, 2.701, 5.462], [7.632, 1.489, 5.788], [0.884, 8.489, 0.975], [9.173, 10.213, 4.743], [8.735, 6.205, 9.068], [9.987, 3.781, 3.712], [10.358, 1.103, 7.457], [1.746, 0.221, 4.984], [11.932, 1.134, 4.061], [5.231, 1.776, 0.309], [1.943, 1.824, 6.69], [5.946, 8.636, 8.048], [8.704, 5.006, 11.082], [3.031, 3.807, 2.865], [3.765, 1.846, 8.207], [4.839, 2.175, 3.28], [9.507, 1.688, 1.29], [6.771, 10.489, 11.027], [9.953, 6.038, 4.741], [5.5, 0.165, 7.71], [2.788, 1.983, 12.096], [0.554, 2.084, 0.948], [11.451, 0.429, 1.872], [10.747, 4.546, 0.899], [3.141, 9.131, 0.272], [10.816, 3.942, 8.802], [4.124, 6.882, 11.966], [0.644, 10.61, 6.216], [11.17, 6.517, 10.705], [11.826, 6.649, 7.646], [9.084, 3.266, 5.849], [9.542, 7.694, 0.537], [7.394, 0.805, 2.044], [5.515, 8.685, 3.296]]}}, "run_times": ["melt and quenches on learned NEPs in LAMMPS, and an anneal on PET-MAD-S 1.6, 6 runs (100 atoms): 3,184 to 3,440 s each on 4 vCPUs (AMD EPYC).", "r²SCAN+rVV10 relaxation in VASP, 6 runs (100 atoms): 458 to 1,112 s each on 16 vCPUs (AMD EPYC).", "r²SCAN response to a field in VASP, with no result, 3 runs: 56 to 92 s each on 16 vCPUs (AMD EPYC).", "r²SCAN+rVV10 elastic constants in VASP, 6 runs (100 atoms): 576 to 1,524 s each on 16 vCPUs (AMD EPYC, Intel Xeon).", "HSE06 levels in VASP, 4 runs (100 atoms): 108 to 175 s each on 16 vCPUs (AMD EPYC, Intel Xeon).", "r²SCAN optical spectrum in VASP, 4 runs (100 atoms): 333 to 805 s each on 16 vCPUs (AMD EPYC, Intel Xeon).", "r²SCAN response to a field in VASP (100 atoms): 1,235 s on 16 vCPUs (AMD EPYC).", "r²SCAN+rVV10 force constants in VASP (100 atoms): 326 s on 16 vCPUs (AMD EPYC)."]}